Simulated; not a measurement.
{"formula": "Ag3SI", "space_group": "R3", "property": "infrared spectrum", "method": {"name": "r²SCAN, from the harmonic vibrations at Γ and the Born charges", "program": "dft", "known_error": "In our tests of r²SCAN on 200 measured infrared and Raman lines of 41 crystals, half of the frequencies were within 1.6% and nine in ten within 7%, soft ones worst, but no intensity was compared with a measurement."}, "notes": ["By symmetry, the optical modes are 4A + 4E, seen in both Raman and infrared spectra.", "Only a few kinds of bond are examined in naming a mode's motion, so it may also stretch others.", "The lines are at their harmonic, transverse frequencies. Stability away from Γ wasn't calculated. Intensities are areas, averaged over directions and for a mole of the formula as it's written. A relative one has the largest as 100. Brackets give the direction of the field that is absorbed. Only the main shares of the kinetic energy are given.", "The values leave out spin–orbit coupling.", "The remaining notes are on the crystal's structure and ground state.", "A real form can lie above another if it is made at high pressure or temperature. DFT can also misrank two forms, as r²SCAN puts rutile above anatase, and hcp Co above bcc.", "r²SCAN puts Cu's and Ag's filled d levels too high, so such a compound's gap is typically 0.6 to 1.1 eV too narrow, and can close.", "With spin–orbit coupling a gap in r²SCAN is usually too narrow, so it needn't be nearer the real one than the gap without."], "caution": "The crystal's structure or ground state is in some doubt; see the notes after the results.", "structure": {"cell": {"a": 6.919, "c": 8.551}, "sites": [["Ag", "9b", 0.0536, 0.4614, 0], ["S", "3a", 0, 0, 0.5562], ["I", "3a", 0, 0, 0.0146]], "relaxed_in": "r²SCAN", "starting_structure": "a measured one from the Crystallography Open Database"}, "values": {"infrared_active_lines": 8, "strongest_line_cm-1": 249, "its_intensity_km_per_mol": 218, "total_intensity_km_per_mol": 516, "highest_polar_longitudinal_frequency_cm-1": 262, "lines": [{"frequency_cm-1": 34, "symmetry": "E (⊥ c)", "relative_intensity": 3, "raman_active": true, "kinetic_energy": "Ag 95%"}, {"frequency_cm-1": 49, "symmetry": "A (∥ c)", "relative_intensity": 4, "raman_active": true, "kinetic_energy": "Ag 96%"}, {"frequency_cm-1": 56, "symmetry": "E (⊥ c)", "relative_intensity": 4, "raman_active": true, "kinetic_energy": "Ag 87%"}, {"frequency_cm-1": 64, "symmetry": "A (∥ c)", "relative_intensity": 23, "raman_active": true, "kinetic_energy": "I 65%, Ag 35%"}, {"frequency_cm-1": 69, "symmetry": "A (∥ c)", "relative_intensity": 1, "raman_active": true, "kinetic_energy": "Ag 82%"}, {"frequency_cm-1": 79, "symmetry": "E (⊥ c)", "relative_intensity": 54, "raman_active": true, "kinetic_energy": "I 67%, Ag 33%"}, {"frequency_cm-1": 247, "symmetry": "A (∥ c)", "relative_intensity": 48, "raman_active": true, "kinetic_energy": "S 79%, Ag 20%", "motion": "stretches Ag–S"}, {"frequency_cm-1": 249, "symmetry": "E (⊥ c)", "relative_intensity": 100, "raman_active": true, "kinetic_energy": "S 81%, Ag 18%", "motion": "stretches Ag–S"}]}, "ground_state": {"method": "r²SCAN", "program": "dft", "energy_above_hull_meV_per_atom": 31, "magnetic_order": "none"}, "notes_on_the_results": {"notes": ["The Born charges, as means over directions and each element's atoms, are 1.22 for Ag, −1.87 for S and −1.78 for I.", "The remaining notes are on the crystal's structure and ground state.", "Another structure of this formula, one from the Materials Project in space group P2_1, lies 10 meV per atom below the crystal."]}, "run_times": {"this_property": ["r²SCAN DFPT Γ-point phonons, permittivity and Born charges with their ground state (5 atoms, 196 k-points, further k-points of its own for the field's response): 34 s on 16 vCPUs (AMD EPYC)."]}}